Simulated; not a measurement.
{"formula": "Co4Pd3", "space_group": "I4/mmm", "property": "phonon-limited electrical resistivity", "method": {"name": "Harmonic phonons and their coupling to each spin's electrons by linear response in PBEsol, without spin–orbit coupling, and then the Boltzmann equation with the spins held in the ground state's order, whose result our own script scales to the converged plasma energies", "program": "dft", "known_error": "It leaves out magnons and disorder of the spins, and in our tests it gave 0.24 to 0.79 times the measured resistivities of seven magnets that are ordered at 300 K, and Fe's current a polarisation of 21%, against 77% measured in a film (arXiv:2412.20531)."}, "notes": ["Its metals are perfectly ordered here, and a real alloy of them may not be. The resistivity is the ordered model's. Scattering by disorder is left out, and can far outweigh the phonons', so the disordered alloy's may be many times higher.", "The mesh of phonons stands for a supercell 13 Å wide.", "The resistivity that is given without an axis is the inverse of the conductivity's mean over directions, any mean free path is a mean too, and each plasma energy a root mean square.", "The current is shared between the spins by Ziman's formula, as if only phonons scattered, and no collision flipped a spin.", "Magnons and disorder of the spins are left out. They add to the resistivity and mix the two spins' currents, the more so the nearer the ordering temperature is, which isn't calculated here.", "A magnet's phonons are interpolated plainly, with no correction from the mesh for the Fermi surface, which can put λ a fifth or more off.", "These numbers are for spins that are held in order, which can itself make directions differ. If the real crystal orders only below 300 K, or not at all, then at 300 K its current isn't polarised, and any disordered moments may scatter more than the phonons do.", "It's in PBEsol since we don't run r²SCAN's linear response on magnets.", "The remaining notes are on the crystal's structure and ground state.", "r²SCAN puts the magnetic metals Cr, Fe and Co too low in energy beside many of their compounds, so one that has been made can seem unstable, most of all where that element is among its competing phases.", "r²SCAN can give a metal moments that are too large, or that the real one lacks, and can choose the wrong order."], "caution": "Some of these results are doubtful; see the notes after them.", "structure": {"cell": {"a": 2.642, "c": 25.436}, "sites": [["Co", "4e", 0, 0, 0.1357], ["Co", "4e", 0, 0, 0.4261], ["Pd", "2a", 0, 0, 0], ["Pd", "4e", 0, 0, 0.2918]], "relaxed_in": "r²SCAN", "starting_structure": "a calculated one from the Alexandria database"}, "values": {"resistivity_300K_microohm_cm": 3.6, "resistivity_by_axis_300K_microohm_cm": {"a": 3.3, "c": 4.2}, "current_weighted_mean_free_path_300K_nm": 47, "currents_spin_polarisation_towards_the_majority_percent": 89, "largest_size_of_that_polarisation_along_any_direction_percent": 96, "carriers_by_spin": {"majority": {"plasma_energy_eV": 5.1, "states_at_fermi_level_per_eV_per_atom": 0.17, "electron_phonon_coupling_lambda": 0.1, "transport_electron_phonon_coupling": 0.09}, "minority": {"plasma_energy_eV": 3.7, "states_at_fermi_level_per_eV_per_atom": 0.75, "electron_phonon_coupling_lambda": 0.86, "transport_electron_phonon_coupling": 0.85}}}, "ground_state": {"method": "r²SCAN", "program": "dft", "energy_above_hull_meV_per_atom": 46, "magnetic_order": "ferromagnetic"}, "notes_on_the_results": {"notes": ["The values aren't for the structure given, but for the one to which it relaxes again in PBEsol, where its volume is 2.8% smaller. The moments within its atoms' spheres are 12% below the ground state's, and its net moment is 7.84 μB per formula unit, against the ground state's 8.67.", "Any mean free path isn't scaled to the converged plasma energies, and its convergence wasn't checked. With an eighth of the points on the mesh for the Fermi surface, the resistivity differs by up to 3%. For any spin that carries much of the current, the full mesh's density of states is within 3% of the converged one. The phonons' own mesh wasn't refined. The phonons were calculated directly at none of the wavevectors that would double the primitive cell, so an instability there could be missed."]}, "run_times": {"this_property": ["PBEsol single point, 2 runs (7 atoms, spin-polarised): 4 s (121 k-points) and 11 s (1,024 k-points) on 4 vCPUs (AMD EPYC).", "PBEsol relaxation (7 atoms, 400 k-points, spin-polarised, 6 steps): 11 s on 4 vCPUs (AMD EPYC).", "PBEsol DFPT electron–phonon coupling with its ground state and Boltzmann resistivity (7 atoms, 675 k-points, 25-point q-mesh, 12,800-point fine k- and q-mesh, spin-polarised): 2.0 h on 60 vCPUs (Intel Xeon).", "Together these used 120 vCPU-hours."]}}